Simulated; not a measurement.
{"material": "amorphous Si₉₀Ca₁₀ oxide", "family": "silicate glasses and oxynitrides", "design": {"base": "Si", "second": "Ca", "second_percent": 10, "third": null, "third_percent": 0, "fourth": null, "fourth_percent": 0, "nitrogen": 0}, "nominal_atomic_percent": {"Ca": 3.45, "O": 65.52, "Si": 31.03}, "method": "One cell of this glass, which learned potentials quenched from the melt and DFT then relaxed. One cell's values scatter about the glass's. Springs kept the hot anions from pairing. So fast a quench leaves more disorder than a real glass has, and the composition may really crystallise or unmix. VASP then calculated the cells in r²SCAN+rVV10 at one k-point, without spin. A cell counts as relaxed if no force is over 0.15 eV/Å. A learned potential proposes how the ions follow a strain or a field, and directions in which it slides are pinned. That can leave one cell's modulus a fifth too high. The moduli are Voigt's averages, an upper bound. Neighbours are counted within 1.32 times the cation's usual distance to its three nearest anions, and their means are over the cations. The mean bond length averages each kind of bond's median. The formation energy is from the elements' crystals and molecules, whose runs had their own cutoff and k-meshes, with no correction. The electrons' responses are plain r²SCAN's. The spectrum is of independent electrons on a finer mesh, with the empty bands raised by HSE06's shift. Tauc's line is fitted where α is 30,000 to 200,000 per cm, and no gap is given where it ends well below the cells' lowest transitions. The index is at 633 nm, from ε∞ in a finite field, with that spectrum's dispersion.", "check_against_measurements": {"summary": "Against measurements on dense films and bulk glasses of oxides and oxynitrides, this method's mean error, and its root-mean-square error in a change, were: density 1% low and 5% (45 cases); Young's modulus 18% low and 21% (29 cases); index 1% high and 3% (34 cases); dielectric constant κ 3% low and 37% (76 cases); Tauc gap 13% low and 23% (31 cases, and 1 with no value). Over amorphous materials of all sorts, they were 1% high and 2% for 50 bond lengths, and 1% high and 13% for 53 coordination numbers. No formation energy or thermal conductivity was compared.", "properties": {"density": {"bar": "met", "least_change_taken_as_resolved": "12%"}, "Young's modulus": {"bar": "missed, with an error in a change of 21% (23% among films), against a bar of 11% and 64% for predicting no change", "least_change_taken_as_resolved": "26%"}, "refractive index": {"bar": "missed, with an error in a change of 4.1% among films, against a bar of 3.5% and 19% for predicting no change", "least_change_taken_as_resolved": "7%"}, "dielectric constant κ": {"bar": "missed, with an error in a change of 37% (45% among films), against a bar of 15% and 90% for predicting no change", "least_change_taken_as_resolved": "45%"}, "Tauc gap": {"bar": "missed, with an error in a change of 23%, against a bar of 9% and 39% for predicting no change", "least_change_taken_as_resolved": "26%"}, "mean bond length": {"bar": "missed, with an error in a change of 2.7% among films, against a bar of 2% and 22% for predicting no change", "least_change_taken_as_resolved": "4%"}, "mean coordination number": {"bar": "missed, with an error in a change of 13% (15% among films), against a bar of 10% and 69% for predicting no change", "least_change_taken_as_resolved": "17%"}}}, "atoms_in_the_cell": {"Ca": 4, "O": 66, "Si": 31}, "density_g_per_cm3": 2.461, "youngs_modulus_gpa": 78.207, "mean_coordination": 4.2, "mean_bond_length_angstrom": 1.742, "formation_energy_ev_per_atom": -3.019, "static_dielectric_constant": 5.212, "refractive_index": 1.526, "tauc_gap_ev": 7.005, "bulk_modulus_gpa": 53.384, "shear_modulus_gpa": 31.137, "electronic_dielectric_constant": 2.302, "hse06_gap_between_levels_at_gamma_ev": 5.58, "failures": [], "structure_from_the_learned_potential": {"cubic_cell_side_angstrom": 11.238, "positions_angstrom": {"Ca": [[0.237, 5.784, 9.053], [3.941, 5.502, 7.645], [1.581, 2.625, 9.53], [5.778, 6.711, 10.753]], "O": [[10.325, 1.964, 6.211], [6.539, 4.499, 8.79], [9.145, 9.545, 1.301], [7.917, 3.781, 10.74], [11.232, 3.561, 8.217], [9.286, 8.285, 10.247], [8.927, 7.527, 5.626], [5.137, 1.545, 2.497], [1.318, 0.92, 5.089], [9.604, 9.874, 8.254], [2.582, 8.301, 2.241], [0.543, 9.72, 1.365], [0.945, 2.525, 1.446], [1.052, 7.719, 9.521], [2.664, 8.775, 7.73], [3.227, 1.172, 9.698], [5.464, 4.4, 0.087], [0.237, 7.57, 2.899], [5.76, 2.196, 9.815], [3.897, 6.13, 1.046], [4.32, 10.915, 0.872], [10.056, 5.517, 3.337], [3.817, 7.631, 5.693], [2.955, 3.729, 0.662], [2.82, 9.517, 10.322], [7.588, 9.617, 4.63], [7.318, 8.608, 8.391], [1.144, 9.782, 3.933], [5.389, 9.715, 9.81], [1.795, 5.534, 7.209], [0.743, 4.409, 10.777], [9.475, 7.09, 8.064], [4.697, 1.392, 7.508], [10.5, 1.14, 8.655], [7.999, 7.267, 3.252], [7.188, 7.839, 0.522], [10.319, 0.617, 1.818], [8.658, 2.991, 8.01], [1.182, 5.884, 4.616], [3.155, 10.254, 5.553], [10.798, 2.347, 3.692], [5.073, 7.272, 8.728], [7.495, 0.751, 3.435], [10.551, 5.477, 6.353], [9.785, 3.202, 1.383], [3.716, 3.565, 8.72], [5.42, 10.348, 3.323], [1.163, 5.143, 2.111], [3.01, 0.171, 3.169], [6.551, 3.295, 3.843], [6.507, 3.047, 6.578], [7.318, 2.426, 1.477], [9.545, 6.91, 1.162], [4.435, 2.716, 5.146], [5.124, 9.424, 7.138], [6.354, 7.419, 5.263], [1.063, 3.518, 5.536], [4.883, 5.297, 5.039], [0.907, 10.334, 8.747], [4.458, 4.223, 2.73], [4.607, 8.425, 0.666], [7.982, 5.271, 6.75], [4.759, 7.26, 3.183], [10.411, 10.864, 10.651], [7.92, 4.984, 1.885], [6.061, 0.546, 5.5]], "Si": [[3.925, 7.561, 1.836], [10.188, 2.467, 7.762], [4.439, 0.084, 2.426], [1.113, 8.869, 2.6], [8.287, 3.633, 1.07], [9.225, 6.316, 6.646], [4.216, 4.536, 1.172], [10.41, 10.49, 0.964], [1.357, 4.035, 0.938], [8.875, 6.181, 2.432], [4.25, 9.757, 10.974], [7.462, 3.937, 7.516], [6.647, 10.88, 4.276], [6.652, 1.999, 2.851], [5.063, 3.885, 4.197], [1.822, 9.022, 9.12], [2.157, 10.928, 4.468], [4.297, 2.059, 8.968], [3.659, 9.068, 6.529], [0.274, 2.17, 5.132], [7.729, 8.002, 4.659], [0.374, 6.001, 3.235], [4.924, 6.927, 4.745], [10.658, 10.824, 9.057], [6.395, 3.608, 10.178], [10.763, 2.126, 2.105], [5.696, 8.748, 8.507], [8.712, 8.173, 0.515], [0.879, 5.071, 6.006], [8.891, 8.498, 8.718], [5.43, 1.879, 6.188]]}}, "structure_relaxed_by_dft": {"cubic_cell_side_angstrom": 11.208, "positions_angstrom": {"Ca": [[0.264, 5.772, 9.019], [3.974, 5.445, 7.636], [1.6, 2.574, 9.53], [5.746, 6.7, 10.703]], "O": [[10.289, 1.986, 6.181], [6.506, 4.516, 8.749], [9.102, 9.493, 1.329], [7.907, 3.808, 10.697], [0.023, 3.521, 8.208], [9.209, 8.255, 10.236], [8.933, 7.524, 5.626], [5.112, 1.553, 2.498], [1.306, 0.924, 5.082], [9.622, 9.792, 8.215], [2.601, 8.316, 2.251], [0.532, 9.69, 1.35], [0.939, 2.481, 1.38], [0.948, 7.772, 9.456], [2.624, 8.786, 7.694], [3.264, 1.128, 9.731], [5.455, 4.391, 0.081], [0.256, 7.526, 2.866], [5.791, 2.185, 9.772], [3.88, 6.117, 1.04], [4.311, 10.894, 0.862], [10.035, 5.484, 3.355], [3.795, 7.623, 5.667], [2.971, 3.691, 0.665], [2.815, 9.47, 10.285], [7.58, 9.602, 4.626], [7.305, 8.587, 8.331], [1.116, 9.756, 3.924], [5.388, 9.697, 9.768], [1.829, 5.514, 7.211], [0.793, 4.418, 10.734], [9.426, 7.017, 8.072], [4.669, 1.374, 7.498], [10.369, 1.124, 8.625], [7.988, 7.244, 3.262], [7.147, 7.764, 0.576], [10.268, 0.608, 1.824], [8.63, 3.023, 7.983], [1.205, 5.883, 4.62], [3.149, 10.245, 5.521], [10.797, 2.375, 3.662], [5.051, 7.262, 8.675], [7.478, 0.751, 3.412], [10.544, 5.451, 6.353], [9.757, 3.195, 1.364], [3.712, 3.527, 8.738], [5.395, 10.323, 3.315], [1.177, 5.073, 2.14], [2.978, 0.179, 3.142], [6.542, 3.288, 3.844], [6.46, 3.05, 6.561], [7.277, 2.43, 1.449], [9.524, 6.861, 1.161], [4.402, 2.704, 5.131], [5.103, 9.421, 7.099], [6.346, 7.408, 5.27], [1.091, 3.512, 5.527], [4.876, 5.286, 5.045], [0.926, 10.403, 8.755], [4.456, 4.226, 2.731], [4.604, 8.41, 0.65], [7.95, 5.26, 6.68], [4.771, 7.236, 3.172], [10.33, 10.82, 10.625], [7.883, 4.962, 1.906], [6.043, 0.551, 5.484]], "Si": [[3.929, 7.555, 1.831], [10.148, 2.467, 7.74], [4.415, 0.091, 2.415], [1.109, 8.843, 2.587], [8.26, 3.635, 1.061], [9.211, 6.29, 6.625], [4.215, 4.524, 1.173], [10.354, 10.448, 0.972], [1.374, 4.006, 0.932], [8.856, 6.149, 2.446], [4.242, 9.744, 10.928], [7.427, 3.947, 7.474], [6.63, 10.854, 4.262], [6.632, 2.002, 2.836], [5.051, 3.877, 4.195], [1.792, 9.042, 9.084], [2.134, 10.904, 4.447], [4.31, 2.022, 8.972], [3.635, 9.057, 6.501], [0.278, 2.183, 5.112], [7.724, 7.988, 4.663], [0.385, 5.966, 3.238], [4.918, 6.916, 4.74], [10.607, 10.798, 9.038], [6.387, 3.614, 10.138], [10.735, 2.115, 2.081], [5.686, 8.736, 8.458], [8.667, 8.123, 0.54], [0.908, 5.061, 6.004], [8.868, 8.445, 8.696], [5.394, 1.867, 6.177]]}}, "run_times": ["melt and quench on the learned potential PET-MAD-S 1.6 (with VASP's single points, to correct its pressure), 6 runs (99 to 101 atoms): 4,121 to 7,444 s each on 4 vCPUs (AMD EPYC).", "r²SCAN+rVV10 relaxation in VASP, 6 runs (99 to 101 atoms): 360 to 2,200 s each on 16 vCPUs (AMD EPYC, Intel Xeon).", "r²SCAN response to a field in VASP, 4 runs (99 to 101 atoms): 1,130 to 4,479 s each on 16 vCPUs (AMD EPYC).", "r²SCAN response to a field in VASP (again, by damped steps, as the Born charges had missed their sum rule) (99 atoms): 1,224 s on 16 vCPUs (Intel Xeon).", "r²SCAN+rVV10 force constants in VASP, 4 runs (99 to 101 atoms): 566 to 711 s each on 16 vCPUs (AMD EPYC, Intel Xeon).", "r²SCAN+rVV10 elastic constants in VASP, 6 runs (99 to 101 atoms): 735 to 1,186 s each on 16 vCPUs (AMD EPYC, Intel Xeon).", "HSE06 levels in VASP, 4 runs (99 to 101 atoms): 142 to 227 s each on 16 vCPUs (AMD EPYC, Intel Xeon).", "r²SCAN optical spectrum in VASP, 4 runs (99 to 101 atoms): 424 to 1,282 s each on 16 vCPUs (AMD EPYC, Intel Xeon)."]}